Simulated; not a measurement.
{"material": "amorphous As₂₆Se₄₃S₃₁", "nominal_atomic_percent": {"As": 26.0, "S": 31.0, "Se": 43.0}, "how_its_cells_were_made": "A learned potential (a NEP) cooled 6 melts of about 100 atoms (starting temperature 1200 K) at 0.7 K/ps, under 0.3 GPa, and another, PET-MAD, annealed them. VASP, in r²SCAN+rVV10 without spin, then relaxed each glass's atoms and volume at 0 K. The melts were cooled under a load, which was chosen to bring six trial glasses near their measured densities. So fast a quench leaves more disorder than a real glass has, and the composition may really crystallise or unmix.", "cells": 5, "density": {"method": "The volume that VASP's r²SCAN+rVV10 gave after the learned potential's quench.", "known_error": "It was about 4% under the measured density in 32 chalcogenide glasses and films.", "g_per_cm3": 3.71}, "thermal_conductivity": {"method": "Calculated by the harmonic theory of Allen and Feldman, in r²SCAN+rVV10 without spin, by our plane-wave PAW DFT code. That relaxed each cell's atoms again at its volume, to 0.003 eV/Å, and found its force constants by perturbation theory, at 300 eV and Γ. They were interpolated to 4×4×4 wavevectors, with the long-ranged forces of the Born charges. A mode's diffusivity sums its couplings to the others by the heat flux, and we gave that sum's delta function a Gaussian's standard deviation of 0.43 to 0.46 meV, which is four spacings of the lower half of the modes. The modes have Bose–Einstein statistics, and the structure is frozen at every temperature. Anharmonicity, the long free paths of sound waves, any electrons' heat and a film's interfaces are left out.", "known_error": "It usually reads low, and it failed its check on changes. For about 35 chalcogenide glasses and films at room temperature, it gave a median of about 0.75 of the measured value, and 0.6 to 1.15 for eight in ten. Most bulk selenides read about 0.7, as did Ge₂Sb₂Te₅, the best-measured film, while one laboratory's films and two Te-rich glasses mostly read high. It followed the changes among bulk Ge–Ga–Se glasses, but among like tellurides it did worse than assuming none. Other temperatures are unchecked, and many such glasses soften or crystallise below 600 K.", "numerical_tests": "In tests on about ten chalcogenide cells, another k-point moved the value at 300 K by up to 4%, and the recommended 500 eV by about 1% at most. Leaving out the Born charges' forces lowered it by 2 to 6%. VASP's force constants, with our own sum, gave 7% more in one cell. Twice the atoms moved GeSe₂'s by −1 ± 3%.", "at_300_k_w_per_m_k": 0.139, "its_standard_error_over_the_cells": 0.004, "by_cell_at_300_k_w_per_m_k": {"1": 0.13, "2": 0.139, "3": 0.149, "4": 0.132, "5": 0.143}, "thermal_diffusivity_at_300_k_mm2_per_s": 0.102, "by_temperature_w_per_m_k": {"100 K": 0.126, "150 K": 0.133, "200 K": 0.136, "250 K": 0.138, "300 K": 0.139, "400 K": 0.14, "500 K": 0.14, "600 K": 0.14}}, "minimum_thermal_conductivity": {"method": "Cahill and Pohl's formula, for comparison, with the speeds of sound from Voigt's averages of VASP's r²SCAN+rVV10 elastic constants. For those a learned potential proposed how the ions follow a strain.", "known_error": "It reads high. For about 35 chalcogenides, the value at 300 K was a median 1.3 times the measured one, and 1.1 to 2.1 for eight in ten. Such cells' Young's moduli average about 14% under the measured ones, so the speeds are probably a little low.", "longitudinal_and_transverse_speeds_km_per_s": [2.23, 1.18], "at_300_k_w_per_m_k": 0.27, "at_high_temperature_w_per_m_k": 0.27}, "thermodynamics": {"method": "Our harmonic sums over the same r²SCAN+rVV10 modes of our DFT code, at constant volume.", "known_error": "They weren't checked against measurements. They leave out anharmonicity, expansion, the glass transition and the configurational entropy.", "heat_capacity_j_per_g_k": {"100 K": 0.252, "150 K": 0.307, "200 K": 0.338, "250 K": 0.355, "300 K": 0.366, "400 K": 0.377, "500 K": 0.383, "600 K": 0.386}, "vibrational_entropy_at_300_k_j_per_k_and_mole_of_atoms": 39.1, "zero_point_energy_mev_per_atom": 31.0}, "vibrations": {"method": "Our sums over the same harmonic r²SCAN+rVV10 modes and Allen–Feldman diffusivities of our DFT code, with the cells pooled. A participation ratio is 1 where all atoms share a mode's energy equally.", "known_error": "They weren't checked against measurements. In four cells of various glasses, VASP's wavenumbers agreed within about 5 cm⁻¹ (root mean square). So small a cell describes the lowest band poorly, and overstates a localised mode's participation ratio.", "columns": ["per cent of the modes", "their mean diffusivity in mm²/s", "per cent of the conductivity at 300 K", "their mean participation ratio at Γ", "per cent of the infrared intensity at Γ, by the Born charges of every cell"], "by_wavenumber_per_cm": {"0 to 50": [16.6, 0.281, 49.1, 0.44, 1.3], "50 to 100": [22.4, 0.145, 33.9, 0.42, 4.8], "100 to 150": [14.8, 0.066, 10.0, 0.27, 5.6], "150 to 200": [8.3, 0.016, 1.3, 0.1, 7.0], "200 to 250": [12.0, 0.025, 2.9, 0.11, 28.1], "250 to 300": [8.7, 0.015, 1.2, 0.09, 14.9], "300 to 350": [8.2, 0.016, 1.1, 0.06, 26.8], "350 to 400": [6.8, 0.007, 0.4, 0.04, 9.5], "400 to 450": [0.9, 0.001, 0.0, 0.02, 1.2], "450 to 500": [0.9, 0.0, 0.0, 0.02, 0.5], "500 to 550": [0.3, 0.0, 0.0, 0.02, 0.4]}}, "dielectric_response": {"method": "Perturbation theory in r²SCAN+rVV10 by our DFT code, on one shifted k-point, with the ions' part from the harmonic modes at Γ. One soft mode can dominate that part in a cell, so these are medians over every cell.", "known_error": "These weren't checked against measurements, and defect levels in a quenched cell's gap can inflate them. In 99 chalcogenide cells the electronic constant was a median 6% above that of a method in VASP, and the static one 9%. In cell 3, the program warned that the k-points may be too few for this response.", "electronic_dielectric_constant": 6.86, "static_dielectric_constant": 9.71, "mean_born_charges_e": {"As": 1.78, "S": -0.84, "Se": -0.49}}, "notes_on_the_results": {"remarks": ["One melt gave no relaxation. The relaxation stalled."]}, "run_times": ["r²SCAN+rVV10 relaxation, perturbation theory with a field and Allen–Feldman sums in our DFT code, 5 runs (100 atoms): 867 to 960 s each on 16 vCPUs (AMD EPYC)."]}